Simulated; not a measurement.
{"formula": "Cs2N2Te", "space_group": "R-3m", "property": "band gap", "method": {"name": "HSE06, without phonons or spin–orbit coupling, but for the values that name the coupling", "program": "dft", "known_error": "In our tests on 150 semiconductors to which it gave 1 to 4 eV, HSE06 missed the measured gap by 0.3 eV on average, and was up to about 1 eV too narrow in ionic ones."}, "notes": ["The change that spin–orbit coupling makes to the gap is from HSE06 made self-consistent with it.", "In our tests on 16 gaps under 4 eV, HSE06 with the coupling was 0.2 eV narrower than measured on average, and it can be 1 eV narrower in an ionic crystal.", "Coordinates of k are in the reciprocal axes of the conventional cell."], "structure": {"cell": {"a": 6.218, "c": 15.559}, "sites": [["Cs", "6c", 0, 0, 0.2485], ["N", "6c", 0, 0, 0.4646], ["Te", "3a", 0, 0, 0]], "relaxed_in": "r²SCAN+rVV10", "starting_structure": "a calculated one from the Alexandria database"}, "values": {"band_gap_eV": 2.28, "gap_type": "indirect", "valence_top_at": "zone-boundary point k = (0, 0.5, 1)", "conduction_bottom_at": "Γ", "least_direct_gap_eV": 2.47, "least_direct_gap_at": "zone-boundary point k = (0, 0.5, 1)", "band_gap_with_spin_orbit_eV": 2.1, "least_direct_gap_with_spin_orbit_eV": 2.3}, "ground_state": {"method": "r²SCAN+rVV10", "program": "dft", "energy_above_hull_meV_per_atom": 0, "band_gap_eV": 1.55, "band_gap_with_spin_orbit_eV": 1.39, "magnetic_order": "none"}, "run_times": {"this_property": ["HSE06 single point with band energies, 2 runs (5 atoms, bands at 1 k-point): 4 s (4×4×4 k-mesh) and 4 s (3×3×3 k-mesh) on 16 vCPUs.", "HSE06+SOC single point with band energies (5 atoms, 3×3×3 k-mesh, bands at 1 k-point): 29 s on 16 vCPUs (Intel Xeon).", "Together these used 9.9 vCPU-minutes."]}}